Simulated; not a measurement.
{"formula": "Zr6AgAu", "space_group": "I4/mmm", "property": "Bader charges", "method": {"name": "r²SCAN, with Bader's analysis of the density", "program": "our DFT code", "known_error": "In our tests on over 100 crystals, our DFT code's and VASP's mean charges of an element differed by 0.01 e in the median, and by about 0.3 e at most, in perchlorates, where our DFT code's match a calculation with all the electrons."}, "notes": ["Sites are numbered by element in the order of the structure's list, and are given only where an element's atoms differ by 0.05 e or more.", "A Bader charge is not an oxidation state: in a salt it's usually smaller, and in an alloy it also counts how the atoms share the space.", "Our own script averages the atoms' charges, and gives any maximum of the density on a bond between two like atoms of a non-metal or metalloid to those atoms.", "Electrons between the atoms, as in an electride, count as an atom's unless the density has a maximum there.", "The values leave out spin–orbit coupling."], "values": {"mean_charges_e": {"Zr": 0.44, "Ag": -1.01, "Au": -1.61}, "charges_of_unlike_sites_e": {"Zr1": 0.36, "Zr2": 0.48}, "mean_basin_volumes_Å3": {"Zr": 20.5, "Ag": 22.6, "Au": 26.6}}, "structure": {"cell": {"a": 4.546, "c": 16.695}, "sites": [["Zr", "4e", 0, 0, 0.2489], ["Zr", "8g", 0, 0.5, 0.1179], ["Ag", "2a", 0, 0, 0], ["Au", "2b", 0, 0, 0.5]], "relaxed_in": "r²SCAN", "starting_structure": "a calculated one from the Alexandria database"}, "ground_state": {"method": "r²SCAN", "program": "our DFT code", "energy_above_hull_meV_per_atom": 34, "magnetic_order": "none"}, "run_times": {"this_property": ["Our DFT code, r²SCAN single point with Bader charges (8 atoms, 512 k-points): 27 s on 4 vCPUs (AMD EPYC)."]}}